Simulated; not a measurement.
{"formula": "Cd4Te3S", "space_group": "Pmm2", "property": "surface energy and band edges", "of": {"face": "(1 0 0)", "terminations": ["Cd2TeS, with Cd2Te2 at 2.25 Å beneath it as cut", "Cd2Te2, with Cd2TeS at 2.25 Å beneath it as cut"]}, "method": {"name": "r²SCAN+rVV10 on a slab, with HSE06 for the band edges that are marked so", "program": "dft", "known_error": "In our tests on ten faces, ionisation energies were on average 0.4 eV off in HSE06 and 0.8 in r²SCAN, and up to 1.1 and 1.7 too low (MgO), and seven faces' affinities 0.3 and 0.4 eV off on average, and up to 0.9 and 1.2; the surface energy is untested."}, "notes": ["The cut breaks 5.3 Cd–Te (2.81 Å) and 1.8 Cd–S (2.60 Å) bonds per nm², for the two new faces together.", "The slab's two sides differ, so its energy and stress are their means, and any pair of numbers is in the order of the terminations.", "The slab is bare and stoichiometric. A learned potential (PET-OMat) chose its cut and starting positions, from which r²SCAN+rVV10 relaxed it, with its middle held. A reconstruction may have been missed.", "The remaining notes are on the crystal's structure and ground state.", "Without spin–orbit coupling, a narrow gap in r²SCAN+rVV10 of a compound of Sb, Te, Hg or Tl can be too wide as well as too narrow.", "With spin–orbit coupling a gap in r²SCAN+rVV10 is usually too narrow, so it needn't be nearer the real one than the gap without."], "caution": "The crystal's structure or ground state is in some doubt; see the notes after the results.", "values": {"mean_surface_energy_J_per_m2": 0.38, "ionisation_energy_eV": [5.44, 5.59], "electron_affinity_eV": [4.51, 4.66], "ionisation_energy_hse06_eV": [5.66, 5.82], "electron_affinity_hse06_eV": [4.31, 4.47], "mean_tensile_surface_stress_averaged_over_directions_N_per_m": 0.3, "outer_atoms_move_out_from_slab_middle_A": [{"Cd": -0.48, "Te": 0.4, "S": -0.14}, {"Cd": {"least": -0.78, "greatest": -0.53}, "Te": 0.28}]}, "structure": {"cell": {"a": 4.493, "b": 9.017, "c": 6.305}, "sites": [["Cd", "1a", 0, 0, 0], ["Cd", "1b", 0, 0.5, 0.0561], ["Cd", "2h", 0.5, 0.2697, 0.4989], ["Te", "1c", 0.5, 0, 0.2673], ["Te", "2g", 0, 0.2628, 0.7653], ["S", "1d", 0.5, 0.5, 0.2623]], "relaxed_in": "r²SCAN+rVV10", "starting_structure": "a calculated one, made by putting other elements into a structure from the Materials Project or the Crystallography Open Database and relaxing it with the learned potential PET-OMat", "slab": {"atoms": 40, "thickness_A": 22.5, "surface_cell": {"a": 6.31, "b": 9.02, "gamma": 90.0}}}, "ground_state": {"method": "r²SCAN+rVV10", "program": "dft", "energy_above_hull_meV_per_atom": 21, "magnetic_order": "none"}, "notes_on_the_results": {"notes": ["The values leave out spin–orbit coupling, which takes the crystal's gap from 0.93 to 0.75 eV, and can move both band edges.", "The remaining notes are on the crystal's structure and ground state.", "Another structure of this formula, one from Alexandria in space group Pmn2_1, lies 7 meV per atom below the crystal."]}, "run_times": {"this_property": ["The learned potential PET-OMat, first guess at the structure, which DFT may not use (8 atoms): 8 s on 4 vCPUs (AMD EPYC).", "The learned potential PET-OMat, screening and relaxations of candidate slabs, 3 runs (at most 128 atoms): from 38 s (1 face) to 3.2 min (13 faces) on 16 vCPUs, summing to 5.0 min.", "r²SCAN+rVV10 single point, 10 runs (cell with vacuum): from 19 s (16 atoms, 35 k-points) to 74 s (48 atoms, 16 k-points) on 16 vCPUs, summing to 7.1 min.", "r²SCAN+rVV10 single point, 9 runs: from 14 s (8 atoms, 160 k-points) to 2.8 min (32 atoms, 16 k-points, cell with vacuum) on 4 vCPUs, summing to 9.1 min.", "r²SCAN+rVV10 relaxation in a fixed cell, 6 runs (cell with vacuum): from 23 s (16 atoms, 20 k-points, 4 steps) to 71 s (40 atoms, 12 k-points, 5 steps) on 16 vCPUs (AMD EPYC), summing to 4.3 min.", "r²SCAN+rVV10 relaxation in a fixed cell, 2 runs (cell with vacuum, 5 steps): 5 s (24 atoms, 12 k-points) and 5 s (32 atoms, 9 k-points) on one H100 GPU.", "r²SCAN+rVV10 single point with band energies, 4 runs (cell with vacuum): from 61 s (24 atoms, 35 k-points, bands at 26 k-points) to 1.9 min (48 atoms, 16 k-points, bands at 14 k-points) on 16 vCPUs (AMD EPYC), summing to 5.5 min.", "r²SCAN+rVV10 single point with band energies, 2 runs (8 atoms, bands at 1 k-point): 13 s (72 k-points) and 14 s (108 k-points) on 4 vCPUs (AMD EPYC).", "HSE06 single point (8 atoms, 72 k-points): 15 s on 16 vCPUs (AMD EPYC).", "HSE06 single point, 4 runs (cell with vacuum): from 4.5 min (16 atoms, 12 k-points) to 41 min (32 atoms, 4 k-points) on 16 vCPUs (AMD EPYC), summing to 57 min.", "Together these used 22 vCPU-hours and 10 s of an H100.", "These runs were for 4 cuts of its faces together."]}}